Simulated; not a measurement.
{"formula": "Zr6CP2", "space_group": "C2/m", "property": "orbital make-up of the electronic states", "method": {"name": "r²SCAN, with Löwdin's projections of the states", "program": "our DFT code", "known_error": "In our tests on 61 crystals, our DFT code and VASP agreed within 0.05 eV on a centre and 1 point on a share nine times in ten, but another choice of orbitals often changes a share by 10 to 60% of itself, and typically moves a centre by 0.1 eV, or by 0.3 for an early metal's d and 0.7 for a metal's p."}, "notes": ["Our DFT code projects the states on free atoms' orbitals, made orthogonal by Löwdin's method, and our own script averages over energy, so counts and shares are approximate.", "A shell's centre is the mean energy of the middle 80% of its filled states, over all its element's atoms, and its marks are the means around their 10% and 90% points. Its count includes its share of the bonds, so a formally empty shell has one too.", "Energies are from the Fermi level, and states are counted down to −17 eV. A shell may have gaps between its marks, so its centre is a mean and needn't be a level. Weight in a distant band can pull a mark far out, and the centre too.", "Densities of states are of both spins, and are converged to about 5%, except beside narrow peaks and in dips. Those at the Fermi level are averaged over about 0.1 eV, so beside a steep edge they take in its tail.", "The rest of the states lies in shells that aren't named, such as most elements' outer s, or in no orbital, as between the atoms. Most metals' empty p shells aren't projected on, so their neighbours' counts and shares take in part of that weight."], "values": {"filled_shells": {"Zr 4d": {"electrons_per_atom": 3.1, "centre_eV": -2.05, "lower_mark_eV": -6.1, "upper_mark_eV": -0.4}, "C 2p": {"electrons_per_atom": 3.3, "centre_eV": -3.22, "lower_mark_eV": -4.6, "upper_mark_eV": -1.9}, "P 3p": {"electrons_per_atom": 3.7, "centre_eV": -4.01, "lower_mark_eV": -5.2, "upper_mark_eV": -2.2}}, "states_at_the_fermi_level_per_eV_per_atom": 0.65, "mean_states_per_eV_per_atom_in_ranges_from_the_fermi_level": {"−1.5 to 0 eV": 0.81, "−0.3 to 0 eV": 0.6, "0 to 0.3 eV": 0.65, "0 to 1.5 eV": 0.55}, "shares_at_the_fermi_level_percent": {"Zr 4d": 87, "P 3p": 3, "C 2p": 2, "the rest": 9}, "states_at_the_fermi_level_per_eV_per_atom_of_its_element": {"Zr 4d": 0.84, "C 2p": 0.089, "P 3p": 0.078}}, "structure": {"cell": {"a": 10.864, "b": 3.532, "c": 8.535, "beta": 90.64}, "sites": [["Zr", "4i", 0.0643, 0, 0.2517], ["Zr", "4i", 0.3597, 0, 0.4502], ["Zr", "4i", 0.365, 0, 0.0513], ["C", "2a", 0, 0, 0], ["P", "4i", 0.2456, 0, 0.749]], "relaxed_in": "r²SCAN", "starting_structure": "a calculated one from the Alexandria database"}, "ground_state": {"method": "r²SCAN", "program": "our DFT code", "energy_above_hull_meV_per_atom": 30, "magnetic_order": "none"}, "notes_on_the_results": {"notes": ["Within 1.5 eV of the Fermi level the density of states, per eV and atom and averaged over about 0.1 eV, is highest (1.18) at −1.05 eV. It stays above half of that from −1.88 to −0.38 eV, which reaches beyond those 1.5 eV. Within 1.5 eV of the Fermi level it is lowest (0.40) at +0.70 eV."]}, "run_times": {"this_property": ["Our DFT code, r²SCAN single point with density of states (9 atoms, 484 k-points, 3,200-point k-mesh for the density of states): 31 s on 16 vCPUs (AMD EPYC)."]}}